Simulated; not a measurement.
{"material": "amorphous Si₈₄Ti₁₆ oxide", "family": "silicate glasses and oxynitrides", "design": {"base": "Si", "second": "Ti", "second_percent": 16, "third": null, "third_percent": 0, "fourth": null, "fourth_percent": 0, "nitrogen": 0}, "nominal_atomic_percent": {"O": 66.67, "Si": 28.0, "Ti": 5.33}, "method": "One cell of this glass, which learned potentials quenched from the melt and DFT then relaxed. One cell's values scatter about the glass's. Springs kept the hot anions from pairing. So fast a quench leaves more disorder than a real glass has, and the composition may really crystallise or unmix. VASP then calculated the cells in r²SCAN+rVV10 at one k-point, without spin. A cell counts as relaxed if no force is over 0.15 eV/Å. A learned potential proposes how the ions follow a strain or a field, and directions in which it slides are pinned. That can leave one cell's modulus a fifth too high. The moduli are Voigt's averages, an upper bound. Neighbours are counted within 1.32 times the cation's usual distance to its three nearest anions, and their means are over the cations. The mean bond length averages each kind of bond's median. The formation energy is from the elements' crystals and molecules, whose runs had their own cutoff and k-meshes, with no correction. The electrons' responses are plain r²SCAN's. The spectrum is of independent electrons on a finer mesh, with the empty bands raised by HSE06's shift. Tauc's line is fitted where α is 30,000 to 100,000 per cm, and no gap is given where it ends well below the cells' lowest transitions. The index is at 633 nm, from ε∞ in a finite field, with that spectrum's dispersion.", "check_against_measurements": {"summary": "Against measurements on dense films and bulk glasses of oxides and oxynitrides, this method's mean error, and its root-mean-square error in a change, were: density 1% low and 5% (45 cases); Young's modulus 18% low and 21% (29 cases); index 1% high and 3% (34 cases); dielectric constant κ 3% low and 37% (76 cases); Tauc gap 13% low and 23% (31 cases, and 1 with no value). Over amorphous materials of all sorts, they were 1% high and 2% for 50 bond lengths, and 1% high and 13% for 53 coordination numbers. No formation energy or thermal conductivity was compared.", "properties": {"density": {"bar": "met", "least_change_taken_as_resolved": "12%"}, "Young's modulus": {"bar": "missed, with an error in a change of 21% (23% among films), against a bar of 11% and 64% for predicting no change", "least_change_taken_as_resolved": "26%"}, "refractive index": {"bar": "missed, with an error in a change of 4.1% among films, against a bar of 3.5% and 19% for predicting no change", "least_change_taken_as_resolved": "7%"}, "dielectric constant κ": {"bar": "missed, with an error in a change of 37% (45% among films), against a bar of 15% and 90% for predicting no change", "least_change_taken_as_resolved": "57%"}, "Tauc gap": {"bar": "missed, with an error in a change of 23%, against a bar of 9% and 39% for predicting no change", "least_change_taken_as_resolved": "26%"}, "mean bond length": {"bar": "missed, with an error in a change of 2.7% among films, against a bar of 2% and 22% for predicting no change", "least_change_taken_as_resolved": "4%"}, "mean coordination number": {"bar": "missed, with an error in a change of 13% (15% among films), against a bar of 10% and 69% for predicting no change", "least_change_taken_as_resolved": "17%"}}}, "atoms_in_the_cell": {"O": 68, "Si": 28, "Ti": 6}, "density_g_per_cm3": 2.335, "youngs_modulus_gpa": 66.771, "mean_coordination": 4.059, "mean_bond_length_angstrom": 1.656, "formation_energy_ev_per_atom": -3.028, "static_dielectric_constant": 4.635, "refractive_index": 1.555, "tauc_gap_ev": 5.055, "bulk_modulus_gpa": 42.454, "shear_modulus_gpa": 26.97, "electronic_dielectric_constant": 2.374, "hse06_gap_between_levels_at_gamma_ev": 5.363, "failures": [], "structure_from_the_learned_potential": {"cubic_cell_side_angstrom": 11.519, "positions_angstrom": {"O": [[4.747, 3.003, 4.32], [2.383, 3.704, 1.545], [10.222, 9.418, 3.856], [3.547, 9.506, 10.494], [3.82, 0.489, 10.058], [6.743, 5.178, 11.085], [8.277, 8.564, 5.371], [6.059, 0.679, 7.838], [6.902, 0.571, 1.358], [6.305, 4.961, 5.312], [10.018, 6.818, 4.063], [5.815, 10.217, 9.39], [3.51, 7.758, 5.726], [0.192, 11.266, 4.984], [2.363, 8.152, 0.882], [7.297, 2.519, 4.618], [10.555, 0.938, 9.49], [8.21, 7.676, 2.854], [1.082, 4.489, 3.677], [8.87, 1.663, 2.711], [3.979, 1.612, 1.208], [10.731, 7.446, 0.069], [2.804, 10.237, 5.436], [2.145, 2.956, 5.56], [6.627, 9.551, 2.126], [10.261, 9.764, 6.476], [4.905, 4.055, 1.001], [2.777, 10.776, 1.252], [6.193, 2.797, 9.375], [11.289, 8.239, 8.969], [7.271, 11.482, 3.887], [11.1, 4.804, 10.88], [7.99, 0.227, 9.552], [9.319, 0.924, 5.263], [5.862, 2.981, 6.741], [0.704, 5.785, 1.447], [11.307, 1.365, 7.017], [0.883, 8.664, 5.114], [9.109, 1.276, 0.124], [9.634, 5.432, 1.386], [8.885, 3.805, 9.664], [9.185, 4.533, 4.095], [1.545, 1.519, 9.067], [2.916, 6.073, 2.612], [4.85, 11.273, 2.834], [3.89, 2.308, 8.236], [2.875, 8.581, 3.352], [10.144, 5.847, 8.761], [3.611, 10.494, 7.952], [5.647, 7.876, 4.164], [8.923, 8.054, 7.956], [11.42, 2.249, 4.479], [10.871, 6.967, 6.558], [7.742, 10.263, 7.404], [4.754, 7.569, 1.609], [11.359, 4.373, 5.96], [2.69, 1.019, 3.375], [4.192, 0.721, 5.946], [8.47, 5.796, 6.379], [6.864, 5.585, 2.181], [0.993, 9.858, 11.056], [9.778, 10.281, 10.745], [6.687, 5.244, 8.108], [11.276, 3.38, 8.71], [6.042, 7.197, 6.627], [7.419, 3.171, 1.116], [3.169, 2.967, 10.685], [5.261, 9.684, 6.084]], "Si": [[8.08, 1.697, 1.291], [4.215, 10.547, 9.46], [3.531, 0.378, 2.136], [6.426, 11.092, 2.548], [8.209, 1.279, 4.146], [9.166, 8.225, 4.05], [10.925, 5.9, 0.528], [6.461, 4.492, 1.007], [0.031, 1.796, 8.558], [6.064, 3.36, 5.2], [11.201, 9.756, 5.136], [10.362, 7.268, 8.046], [3.056, 1.829, 9.534], [1.772, 4.976, 2.318], [3.63, 3.1, 0.718], [6.874, 5.801, 6.603], [4.015, 10.698, 6.395], [0.758, 3.539, 4.936], [3.217, 7.578, 2.125], [2.484, 8.753, 4.905], [5.487, 2.172, 8.05], [9.373, 0.296, 10.375], [10.363, 4.441, 9.495], [8.767, 9.185, 6.812], [2.454, 9.607, 0.17], [10.927, 1.083, 5.469], [5.119, 8.111, 5.687], [6.941, 11.058, 8.561]], "Ti": [[11.028, 8.956, 10.612], [3.397, 1.886, 4.806], [10.067, 5.594, 5.545], [7.155, 4.309, 9.555], [8.729, 5.685, 2.883], [6.28, 7.82, 2.529]]}}, "structure_relaxed_by_dft": {"cubic_cell_side_angstrom": 11.54, "positions_angstrom": {"O": [[4.738, 2.996, 4.358], [2.394, 3.773, 1.523], [10.211, 9.414, 3.853], [3.572, 9.547, 10.551], [3.85, 0.508, 10.069], [6.756, 5.199, 11.11], [8.275, 8.554, 5.386], [6.075, 0.662, 7.876], [6.92, 0.57, 1.348], [6.282, 4.972, 5.337], [10.009, 6.809, 4.078], [5.849, 10.242, 9.451], [3.511, 7.777, 5.72], [0.15, 11.287, 4.978], [2.363, 8.186, 0.902], [7.309, 2.57, 4.564], [10.618, 0.902, 9.51], [8.198, 7.66, 2.867], [1.119, 4.483, 3.701], [8.892, 1.66, 2.697], [3.934, 1.63, 1.225], [10.75, 7.465, 0.06], [2.79, 10.256, 5.496], [2.137, 2.94, 5.603], [6.649, 9.584, 2.149], [10.258, 9.774, 6.472], [4.928, 4.036, 0.994], [2.752, 10.811, 1.266], [6.244, 2.795, 9.399], [11.321, 8.258, 8.968], [7.265, 11.539, 3.893], [11.109, 4.836, 10.906], [8.047, 0.222, 9.541], [9.317, 0.962, 5.269], [5.955, 2.943, 6.747], [0.662, 5.802, 1.494], [11.32, 1.368, 7.026], [0.876, 8.694, 5.088], [9.145, 1.26, 0.112], [9.615, 5.477, 1.381], [8.907, 3.844, 9.679], [9.239, 4.522, 4.102], [1.581, 1.52, 9.044], [2.889, 6.128, 2.646], [4.851, 11.303, 2.813], [3.939, 2.333, 8.248], [2.912, 8.649, 3.364], [10.219, 5.84, 8.731], [3.648, 10.494, 7.993], [5.666, 7.886, 4.168], [8.952, 8.049, 7.967], [11.438, 2.257, 4.492], [10.887, 6.995, 6.536], [7.734, 10.246, 7.427], [4.76, 7.589, 1.615], [11.382, 4.38, 5.979], [2.69, 1.008, 3.416], [4.206, 0.716, 5.984], [8.469, 5.812, 6.373], [6.876, 5.541, 2.204], [1.0, 9.87, 11.055], [9.794, 10.278, 10.768], [6.683, 5.251, 8.122], [11.303, 3.363, 8.754], [6.045, 7.218, 6.636], [7.449, 3.161, 1.078], [3.174, 2.976, 10.696], [5.265, 9.702, 6.079]], "Si": [[8.108, 1.689, 1.272], [4.247, 10.573, 9.505], [3.513, 0.389, 2.152], [6.431, 11.133, 2.55], [8.217, 1.31, 4.136], [9.157, 8.216, 4.061], [10.928, 5.922, 0.541], [6.483, 4.48, 1.002], [0.051, 1.783, 8.571], [6.073, 3.365, 5.208], [11.197, 9.769, 5.128], [10.402, 7.278, 8.04], [3.084, 1.844, 9.534], [1.768, 5.011, 2.336], [3.626, 3.12, 0.712], [6.872, 5.816, 6.618], [4.025, 10.713, 6.43], [0.765, 3.54, 4.958], [3.225, 7.62, 2.146], [2.482, 8.786, 4.915], [5.538, 2.171, 8.069], [9.417, 0.279, 10.386], [10.398, 4.452, 9.51], [8.769, 9.183, 6.825], [2.452, 9.636, 0.183], [10.929, 1.09, 5.477], [5.123, 8.127, 5.687], [6.968, 11.065, 8.591]], "Ti": [[11.056, 8.967, 10.616], [3.393, 1.875, 4.848], [10.081, 5.594, 5.563], [7.171, 4.328, 9.578], [8.726, 5.673, 2.899], [6.286, 7.859, 2.525]]}}, "run_times": ["melt and quench on the learned potential PET-MAD-S 1.6 (with VASP's single points, to correct its pressure), 6 runs (99 to 102 atoms): 3,341 to 6,686 s each on 4 vCPUs (AMD EPYC, Intel Xeon).", "r²SCAN+rVV10 relaxation in VASP, 6 runs (99 to 102 atoms): 630 to 1,566 s each on 16 vCPUs (AMD EPYC, Intel Xeon).", "r²SCAN response to a field in VASP, 4 runs (99 to 102 atoms): 742 to 2,095 s each on 16 vCPUs (AMD EPYC, Intel Xeon).", "r²SCAN+rVV10 force constants in VASP, 4 runs (99 to 102 atoms): 729 to 993 s each on 16 vCPUs (AMD EPYC).", "r²SCAN+rVV10 elastic constants in VASP, 6 runs (99 to 102 atoms): 764 to 2,666 s each on 16 vCPUs (AMD EPYC, Intel Xeon).", "HSE06 levels in VASP, 4 runs (99 to 102 atoms): 142 to 205 s each on 16 vCPUs (AMD EPYC, Intel Xeon).", "r²SCAN optical spectrum in VASP, 4 runs (99 to 102 atoms): 372 to 1,116 s each on 16 vCPUs (AMD EPYC, Intel Xeon).", "r²SCAN response to a field in VASP (again, by damped steps, as the Born charges had missed their sum rule), 2 runs (99 to 102 atoms): 2,540 to 3,065 s each on 16 vCPUs (AMD EPYC)."]}